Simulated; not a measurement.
{"stack_from_the_bottom_up": "Cu(111) | 4 atomic planes of HfN(001) | Cu(111)", "subject": "The electrical resistance and the adhesion of a thin crystalline layer between two conductors, as at the floor of a via in a chip's wiring.", "series": ["Conductors on both sides of 4 atomic planes of HfN(001) (what changes is the conductor, and with it the match of the lattices)", "Liners between two crystals of Cu(111) (what changes is the liner, which is one sheet, a film of about 1 nm, or a few such films)"], "method": {"structure": "Plane-wave PAW r²SCAN in our DFT code, at 0 K, with a smooth cutoff centred on 510 eV and no spin–orbit coupling. The slab has 214 atoms and 83 Å², with vacuum beyond it and a dipole correction. Its crystals share one plane lattice, at which each bulk was relaxed along the normal. Each lead's outer planes keep that bulk's spacing, and the upper ones move as one block. The rest was relaxed with 10 k-points in the plane and 0.2 eV of Gaussian smearing, without spin.", "search": "The learned potentials PET-MAD-XS and PET-MAD proposed forms, in 360 relaxations and short anneals. Those varied each crystal's translation and twin, and the number of each lead's atoms at its face (by whole formula units), which come from or go to its bulk. 2 of 2 independent searches ended within 0.01 J/m² of PET-MAD's lowest. r²SCAN relaxed 5 forms, and the lowest that kept both leads' crystals whole is given. The faces, their terminations and orientation, and the repeat were chosen, and not searched. The interfaces were kept sharp, so mixing and reaction weren't tried.", "resistance": "Landauer transmission at zero bias between two semi-infinite perfect crystals, from plane-wave PAW DFT in our DFT code, in r²SCAN, PBEsol and LAK (the meta-GGA of Lebeda, Aschebrock and Kümmel), all on one structure. The junction's potential comes from a slab of 364 atoms, with about 15 Å or more of each crystal, k-points that span 38 Å or more, a Gaussian smearing of 0.1 eV and no search for lower electronic states. Each crystal's potential comes from a bulk run of its own. The plane waves fade out smoothly around 510 eV in r²SCAN, 480 eV in PBEsol and 570 eV in LAK. The conductance per area, G, is averaged over the electrons' energies at 300 K, with the atoms at rest, and is summed over 631 inequivalent k-points in r²SCAN, which the program refined. With G₁ and G₂ the perfect crystals' ballistic conductances, the specific resistance is 1/G − (1/G₁ + 1/G₂)/2, a formula that takes the arriving electrons' directions to be randomised. 1 fΩ m² is 10⁻¹⁵ Ω m².", "adhesion": "The work of adhesion parts two materials. A bare lead is left with a perfect, pure face, for which any atoms come from or go to its bulk, and a film stays on its other side. The stack has the same layers from both ends, so only its upper side was parted. Each half keeps the stack's plane lattice, and was shaken and relaxed by r²SCAN, with no search for reconstructions. The energies are single points with 24 k-points and 0.15 eV of smearing, extrapolated to none, each with a search for lower electronic states, which tries other magnetic orders in r²SCAN only. PBEsol and RPBE use r²SCAN's structures, scaled evenly to their own mean volume of the two leads."}, "checks_and_errors": {"resistance": "This method missed its lab check. On sharp joins of 27 pairs of elemental metals, the main method differed from the resistances measured in cold, mostly sputtered multilayers by a factor of 1.8 on average, with 16 too high, and several off by over threefold. A magnet counted by a quarter of the sum of its two spins' resistances. Without the 4 pairs that mix most in those samples the mean factor was 1.6. Where two pairs' measurements differ by over 75%, it ordered them rightly 83% of the time. Through a layer of h-BN it was many orders of magnitude under the one measurement, whose transferred sheet may not have been in clean contact. We found no usable measurement for a conducting liner, a residue or a compound's join. As a second code, SIESTA with TBtrans repeated 88 of our smaller junctions in PBEsol, on the same structures and by the same formula. Of those, 53 had a liner or residue, and 81 were drawn at random. It gave no result on 2 more. It hadn't finished 2 more. Our DFT code's whole resistance differed from SIESTA's by a median 1.9%, and by at most 17%.", "adhesion": "Works of adhesion missed our lab check, on 12 similar pairs, nearly all with Cu. Clean cells at 0 K differed from the measurements, most of which were made hot, by 99% of their size on average (10 too high).", "our_tests_of_these_stacks": "In 12 stacks, longer leads with refined k-points moved the resistance by under 4%, but by 9% through graphene. In eight, denser k-points moved the work by under 1%. Relaxing 4 Å more of each lead moved the work by up to 3%, and the resistance by up to 4% in six joins and by 5, 9 and 21% through three crystalline films. In 11 such stacks drawn at random, a search of twice the effort from another seed found a form over 0.01 J/m² lower once, by 0.08 J/m². The match matters more: Mo(001) | TiN(001) | Mo(001) had about three times the resistance and twice the adhesion with Mo[100] along TiN[110], atom for atom, as with their cube axes aligned, at 8:9 cells.", "limits": "The film has no vacancies or grain boundaries, and its atoms are at rest, so it lacks a real film's own resistivity, and its resistance needn't rise with its thickness. A real liner is often amorphous, off its formula or oxidised. A small repeat has no widely spaced misfit dislocations, and fixes the crystals' orientation and strain."}, "layers_in_r²SCAN": {"lower Cu": {"crystal": "fcc", "surface_cells": 15, "principal_strains_in_the_plane_percent": [0.4, -0.9], "strain_along_the_normal_percent": 0.2}, "HfN": {"crystal": "rock salt", "surface_cells": 8, "principal_strains_in_the_plane_percent": [1.8, -0.8], "height_from_its_lowest_atom_to_its_highest_A": 7.09, "mean_and_largest_distance_of_an_atom_from_its_crystal's_site_A": [0.09, 0.17], "least_angle_between_its_closest_rows_of_metal_atoms_and_those_of_the_crystal_below_deg": 0}, "upper Cu": {"crystal": "fcc", "surface_cells": 15, "principal_strains_in_the_plane_percent": [0.4, -0.9], "strain_along_the_normal_percent": 0.2, "least_angle_between_its_closest_rows_of_metal_atoms_and_those_of_the_crystal_below_deg": 0, "orientation": "the lower lead's"}, "atoms_added_to_the_lower_and_the_upper_lead's_perfect_face": [0, 0]}, "resistance": {"by_method": {"r²SCAN": {"specific_resistance_fOhm_m2": 3.19, "conductance_per_fOhm_m2": 0.2445, "perfect_crystal's_ballistic_conductance_per_fOhm_m2": 1.12, "percent_of_channels_reflected": 78.1, "program's_estimate_of_the_k_sum's_error_in_the_conductance_percent": 0.8}, "PBEsol": {"specific_resistance_fOhm_m2": 2.85, "conductance_per_fOhm_m2": 0.2669, "perfect_crystal's_ballistic_conductance_per_fOhm_m2": 1.12, "percent_of_channels_reflected": 76.1, "program's_estimate_of_the_k_sum's_error_in_the_conductance_percent": 0.9}, "LAK": {"specific_resistance_fOhm_m2": 3.44, "conductance_per_fOhm_m2": 0.231, "perfect_crystal's_ballistic_conductance_per_fOhm_m2": 1.12, "percent_of_channels_reflected": 79.4, "change_in_the_resistance_on_every_other_k_point_percent": 4.5}}, "range_across_methods_as_percent_of_their_mean": 18.5, "what_it_adds_to_a_via_of_10_by_10_nm_in_r²SCAN_ohm": 31.9}, "adhesion": {"HfN | upper Cu": {"work_of_adhesion_J_m2": {"r²SCAN": 1.97, "PBEsol": 1.92, "RPBE": 1.28}, "work_functions_of_the_parted_faces_in_r²SCAN_eV": {"lower half": 2.15, "upper half": 4.86}}}, "other_low_forms": [{"r²SCAN_energy_over_the_given_form_J_m2": 0.005, "r²SCAN_specific_resistance_fOhm_m2": 2.89}], "bonds_and_charges_in_r²SCAN": {"lower Cu | HfN": {"spacing_of_the_two_first_layers_A": 2.64, "their_ranges_of_heights_A": [0.53, 0.25], "pairs_of_the_two_materials": {"Cu-N": {"shortest_A": 2.35, "within_2.44_A": {"per_nm2": 1.2, "mean_A": 2.35}}, "Cu-Hf": {"shortest_A": 2.69, "within_3.32_A": {"per_nm2": 31.5, "mean_A": 3.0}}}, "atoms_at_the_interface": {"lower Cu": {"Cu": {"atoms": 15, "mean_bader_charge_e": -0.17}}, "HfN": {"Hf": {"atoms": 8, "mean_bader_charge_e": 2.14}, "N": {"atoms": 8, "mean_bader_charge_e": -1.87}}}}, "HfN | upper Cu": {"spacing_of_the_two_first_layers_A": 2.65, "their_ranges_of_heights_A": [0.28, 0.47], "pairs_of_the_two_materials": {"N-Cu": {"shortest_A": 2.45}, "Hf-Cu": {"shortest_A": 2.66, "within_3.32_A": {"per_nm2": 27.8, "mean_A": 2.98}}}, "atoms_at_the_interface": {"HfN": {"Hf": {"atoms": 8, "mean_bader_charge_e": 2.14}, "N": {"atoms": 8, "mean_bader_charge_e": -1.87}}, "upper Cu": {"Cu": {"atoms": 15, "mean_bader_charge_e": -0.17}}}}, "the leads' deeper relaxed planes": {"lower Cu": {"Cu": {"atoms": 30, "mean_bader_charge_e": 0.0}}, "upper Cu": {"Cu": {"atoms": 30, "mean_bader_charge_e": 0.0}}}, "net_bader_charge_e_per_nm2": {"lower Cu": -3.0, "HfN": 6.0, "upper Cu": -3.0}}, "structure": {"about": "The relaxed slab. Its first 30 atoms and its next 30 are perfect crystal, which the lower and the upper lead continue.", "cell_A": [[9.0946, 0.0, 0.0], [0.2338, 9.09, 0.0], [0.0, 0.0, 42.0]], "atoms_A": [["Cu", 7.578, 5.612, 8.568], ["Cu", 8.246, 8.036, 8.568], ["Cu", 8.681, 1.37, 8.568], ["Cu", 0.255, 3.794, 8.568], ["Cu", 0.924, 6.218, 8.568], ["Cu", 1.592, 8.642, 8.568], ["Cu", 2.027, 1.976, 8.568], ["Cu", 2.696, 4.4, 8.568], ["Cu", 3.365, 6.824, 8.568], ["Cu", 3.799, 0.158, 8.568], ["Cu", 4.468, 2.582, 8.568], ["Cu", 5.137, 5.006, 8.568], ["Cu", 5.805, 7.43, 8.568], ["Cu", 6.24, 0.764, 8.568], ["Cu", 6.909, 3.188, 8.568], ["Cu", 7.198, 7.014, 6.5], ["Cu", 7.633, 0.348, 6.5], ["Cu", 8.302, 2.772, 6.5], ["Cu", 8.97, 5.196, 6.5], ["Cu", 0.545, 7.62, 6.5], ["Cu", 0.979, 0.954, 6.5], ["Cu", 1.648, 3.378, 6.5], ["Cu", 2.317, 5.802, 6.5], ["Cu", 2.985, 8.226, 6.5], ["Cu", 3.42, 1.56, 6.5], ["Cu", 4.089, 3.984, 6.5], ["Cu", 4.758, 6.408, 6.5], ["Cu", 5.426, 8.832, 6.5], ["Cu", 5.861, 2.166, 6.5], ["Cu", 6.53, 4.59, 6.5], ["Cu", 0.627, 0.659, 33.092], ["Cu", 1.295, 3.083, 33.092], ["Cu", 1.964, 5.507, 33.092], ["Cu", 2.633, 7.931, 33.092], ["Cu", 3.068, 1.265, 33.092], ["Cu", 3.736, 3.689, 33.092], ["Cu", 4.405, 6.113, 33.092], ["Cu", 5.073, 8.537, 33.092], ["Cu", 5.508, 1.871, 33.092], ["Cu", 6.177, 4.295, 33.092], ["Cu", 6.846, 6.719, 33.092], ["Cu", 7.281, 0.053, 33.092], ["Cu", 7.949, 2.477, 33.092], ["Cu", 8.618, 4.901, 33.092], ["Cu", 0.192, 7.325, 33.092], ["Cu", 1.24, 8.346, 35.159], ["Cu", 1.675, 1.68, 35.159], ["Cu", 2.343, 4.104, 35.159], ["Cu", 3.012, 6.528, 35.159], ["Cu", 3.681, 8.952, 35.159], ["Cu", 4.115, 2.286, 35.159], ["Cu", 4.784, 4.71, 35.159], ["Cu", 5.453, 7.134, 35.159], ["Cu", 5.888, 0.468, 35.159], ["Cu", 6.556, 2.892, 35.159], ["Cu", 7.225, 5.316, 35.159], ["Cu", 7.894, 7.74, 35.159], ["Cu", 8.328, 1.074, 35.159], ["Cu", 8.997, 3.498, 35.159], ["Cu", 0.571, 5.922, 35.159], ["Cu", 8.741, 1.426, 14.668], ["Cu", 0.309, 3.819, 15.174], ["Cu", 0.938, 6.243, 14.674], ["Cu", 1.629, 8.67, 14.754], ["Cu", 2.08, 2.002, 14.855], ["Cu", 2.726, 4.431, 14.691], ["Cu", 3.383, 6.862, 14.777], ["Cu", 3.841, 0.204, 14.758], ["Cu", 4.522, 2.633, 14.77], ["Cu", 5.166, 5.066, 14.7], ["Cu", 5.828, 7.49, 14.795], ["Cu", 6.29, 0.829, 14.798], ["Cu", 6.98, 3.268, 14.644], ["Cu", 7.586, 5.682, 15.03], ["Cu", 8.274, 8.09, 14.718], ["Cu", 8.339, 2.802, 12.655], ["Cu", 8.96, 5.183, 12.776], ["Cu", 0.572, 7.652, 12.658], ["Cu", 1.028, 0.977, 12.675], ["Cu", 1.636, 3.397, 12.745], ["Cu", 2.343, 5.836, 12.655], ["Cu", 3.02, 8.259, 12.691], ["Cu", 3.439, 1.601, 12.697], ["Cu", 4.117, 4.016, 12.664], ["Cu", 4.776, 6.459, 12.681], ["Cu", 5.461, 8.866, 12.689], ["Cu", 5.89, 2.199, 12.681], ["Cu", 6.549, 4.642, 12.664], ["Cu", 7.224, 7.019, 12.725], ["Cu", 7.659, 0.382, 12.669], ["Cu", 7.949, 4.208, 10.623], ["Cu", 8.619, 6.617, 10.648], ["Cu", 9.29, 9.056, 10.614], ["Cu", 0.634, 2.383, 10.621], ["Cu", 1.285, 4.808, 10.652], ["Cu", 1.97, 7.24, 10.611], ["Cu", 2.407, 0.567, 10.622], ["Cu", 3.058, 3.0, 10.636], ["Cu", 3.741, 5.421, 10.612], ["Cu", 4.406, 7.847, 10.623], ["Cu", 4.842, 1.18, 10.628], ["Cu", 5.511, 3.601, 10.615], ["Cu", 6.173, 6.031, 10.621], ["Cu", 6.854, 8.44, 10.632], ["Cu", 7.282, 1.782, 10.615], ["Hf", 4.868, 1.383, 17.339], ["Hf", 2.676, 3.662, 17.318], ["Hf", 0.454, 5.958, 17.32], ["Hf", 7.311, 8.219, 17.325], ["Hf", 7.187, 3.66, 17.3], ["Hf", 4.983, 5.952, 17.321], ["Hf", 2.788, 8.218, 17.341], ["Hf", 0.333, 1.381, 17.306], ["N", 4.932, 3.664, 17.545], ["N", 2.725, 5.948, 17.548], ["N", 0.505, 8.219, 17.547], ["N", 7.142, 1.39, 17.545], ["N", 7.275, 5.932, 17.532], ["N", 5.052, 8.206, 17.544], ["N", 2.589, 1.403, 17.541], ["N", 0.381, 3.674, 17.521], ["Hf", 4.934, 3.665, 19.717], ["Hf", 2.72, 5.939, 19.715], ["Hf", 0.499, 8.217, 19.716], ["Hf", 7.147, 1.394, 19.716], ["Hf", 7.267, 5.937, 19.707], ["Hf", 5.054, 8.212, 19.715], ["Hf", 2.598, 1.399, 19.712], ["Hf", 0.382, 3.667, 19.701], ["N", 4.993, 5.94, 19.584], ["N", 2.778, 8.215, 19.596], ["N", 0.326, 1.397, 19.577], ["N", 7.206, 3.666, 19.572], ["N", 7.323, 8.209, 19.578], ["N", 4.87, 1.391, 19.584], ["N", 2.658, 3.67, 19.576], ["N", 0.448, 5.942, 19.577], ["Hf", 4.991, 5.945, 21.949], ["Hf", 2.783, 8.216, 21.955], ["Hf", 0.333, 1.393, 21.947], ["Hf", 7.204, 3.669, 21.944], ["Hf", 7.315, 8.213, 21.945], ["Hf", 4.872, 1.391, 21.947], ["Hf", 2.662, 3.658, 21.945], ["Hf", 0.439, 5.938, 21.945], ["N", 5.048, 8.213, 22.092], ["N", 2.601, 1.392, 22.087], ["N", 0.385, 3.665, 22.063], ["N", 7.264, 5.94, 22.073], ["N", 7.153, 1.399, 22.078], ["N", 4.935, 3.67, 22.08], ["N", 2.713, 5.936, 22.075], ["N", 0.501, 8.209, 22.079], ["Hf", 5.061, 8.207, 24.386], ["Hf", 2.589, 1.407, 24.378], ["Hf", 0.374, 3.668, 24.334], ["Hf", 7.274, 5.925, 24.346], ["Hf", 7.155, 1.404, 24.315], ["Hf", 4.941, 3.666, 24.319], ["Hf", 2.707, 5.923, 24.314], ["Hf", 0.488, 8.209, 24.319], ["N", 4.878, 1.396, 24.122], ["N", 2.661, 3.657, 24.113], ["N", 0.435, 5.932, 24.109], ["N", 7.316, 8.217, 24.117], ["N", 7.207, 3.672, 24.112], ["N", 4.98, 5.945, 24.122], ["N", 2.773, 8.203, 24.136], ["N", 0.336, 1.386, 24.118], ["Cu", 8.593, 4.857, 26.917], ["Cu", 9.269, 7.29, 26.934], ["Cu", 0.588, 0.635, 26.806], ["Cu", 1.25, 3.056, 26.946], ["Cu", 1.947, 5.483, 26.946], ["Cu", 2.616, 7.918, 26.562], ["Cu", 3.015, 1.222, 27.019], ["Cu", 3.698, 3.644, 26.88], ["Cu", 4.402, 6.065, 26.724], ["Cu", 5.03, 8.473, 27.032], ["Cu", 5.454, 1.807, 26.766], ["Cu", 6.147, 4.237, 26.893], ["Cu", 6.828, 6.658, 26.973], ["Cu", 7.241, -0.005, 26.838], ["Cu", 7.903, 2.426, 26.913], ["Cu", 8.957, 3.462, 28.988], ["Cu", 0.548, 5.892, 28.998], ["Cu", 1.25, 8.325, 28.906], ["Cu", 1.627, 1.654, 29.001], ["Cu", 2.321, 4.076, 28.991], ["Cu", 3.011, 6.535, 28.888], ["Cu", 3.646, 8.918, 29.011], ["Cu", 4.102, 2.262, 28.971], ["Cu", 4.751, 4.699, 28.937], ["Cu", 5.432, 7.082, 29.005], ["Cu", 5.872, 0.45, 28.962], ["Cu", 6.521, 2.856, 28.964], ["Cu", 7.2, 5.265, 28.993], ["Cu", 7.873, 7.715, 28.985], ["Cu", 8.313, 1.03, 28.951], ["Cu", 0.247, 2.064, 31.043], ["Cu", 0.919, 4.484, 31.046], ["Cu", 1.602, 6.918, 31.008], ["Cu", 2.021, 0.247, 31.042], ["Cu", 2.696, 2.669, 31.04], ["Cu", 3.362, 5.108, 31.014], ["Cu", 4.032, 7.515, 31.041], ["Cu", 4.47, 0.854, 31.035], ["Cu", 5.131, 3.285, 31.027], ["Cu", 5.805, 5.693, 31.043], ["Cu", 6.473, 8.127, 31.038], ["Cu", 6.911, 1.456, 31.028], ["Cu", 7.573, 3.876, 31.043], ["Cu", 8.241, 6.305, 31.045], ["Cu", 8.927, 8.726, 31.02]]}, "run_times": ["r²SCAN relaxation of a bulk crystal, in our DFT code (1 atoms): 4 s on 8 vCPUs (AMD EPYC).", "r²SCAN relaxation of a bulk crystal, in our DFT code (2 atoms): 9 s on 16 vCPUs (AMD EPYC 9755).", "r²SCAN relaxation of the bulk crystals on their common plane lattice, in our DFT code (1 atoms): 127 s on 16 vCPUs (Intel Xeon).", "search for the stack's forms with the learned potentials PET-MAD-XS and PET-MAD, 2 runs (214 atoms): 1,078 to 1,088 s each on 16 vCPUs (AMD EPYC).", "r²SCAN relaxation of the stack, in our DFT code, 5 runs (213 to 215 atoms): 62 to 93 s each on one H100.", "r²SCAN single point of a strained bulk crystal, in our DFT code (1 atoms): 329 s on 16 vCPUs (Intel Xeon).", "r²SCAN single point, in our DFT code, 4 runs (75 to 214 atoms): 39 to 131 s each on one H100.", "r²SCAN relaxation of one of the parted halves, in our DFT code (139 atoms): 43 s on one H100.", "PBEsol relaxation of a bulk crystal, in our DFT code (1 atoms): 6 s on 8 vCPUs (AMD EPYC).", "PBEsol single point, in our DFT code, 2 runs (139 to 214 atoms): 61 to 99 s each on one H100.", "RPBE relaxation of a bulk crystal, in our DFT code (1 atoms): 6 s on 8 vCPUs (AMD EPYC).", "RPBE single point, in our DFT code, 3 runs (75 to 214 atoms): 25 to 99 s each on one H100.", "r²SCAN relaxation of one of the parted halves, in our DFT code (75 atoms): 162 s on 16 vCPUs (AMD EPYC).", "r²SCAN single point, in our DFT code, in which at least one calculation stopped for want of memory: 796 s on 16 vCPUs (AMD EPYC).", "PBEsol single point, in our DFT code (75 atoms): 1,417 s on 16 vCPUs (Intel Xeon).", "RPBE single point, in our DFT code, in which at least one calculation stopped for want of memory: 428 s on 16 vCPUs (Intel Xeon).", "r²SCAN transmission in our DFT code, 4 runs (364 atoms): 195 to 866 s each on one H100.", "PBEsol transmission in our DFT code, 2 runs (364 atoms): 175 to 615 s each on one H100.", "LAK transmission in our DFT code (364 atoms): 241 s on one H100."]}